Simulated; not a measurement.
{"formula": "TiTa2Rh3", "space_group": "Cmmm", "property": "orbital make-up of the electronic states", "method": {"name": "r²SCAN, with Löwdin's projections of the states", "program": "our DFT code", "known_error": "In our tests on 61 crystals, our DFT code and VASP agreed within 0.05 eV on a centre and 1 point on a share nine times in ten, but another choice of orbitals often changes a share by 10 to 60% of itself, and typically moves a centre by 0.1 eV, or by 0.3 for an early metal's d and 0.7 for a metal's p."}, "notes": ["Our DFT code projects the states on free atoms' orbitals, made orthogonal by Löwdin's method, and our own script averages over energy, so counts and shares are approximate.", "A shell's centre is the mean energy of the middle 80% of its filled states, over all its element's atoms, and its marks are the means around their 10% and 90% points. Its count includes its share of the bonds, so a formally empty shell has one too.", "Energies are from the Fermi level, and states are counted down to −12 eV, or −17 for Ti 3d and Ta 5d. A shell may have gaps between its marks, so its centre is a mean and needn't be a level. Weight in a distant band can pull a mark far out, and the centre too.", "Densities of states are of both spins, and are converged to about 5%, except beside narrow peaks and in dips. Those at the Fermi level are averaged over about 0.1 eV, so beside a steep edge they take in its tail.", "The rest of the states lies in shells that aren't named, such as most elements' outer s, or in no orbital, as between the atoms. Most metals' empty p shells aren't projected on, so their neighbours' counts and shares take in part of that weight.", "These states are calculated without spin–orbit coupling, which would split Ta 5d."], "caution": "The crystal's structure or ground state is in some doubt; see the notes after the results.", "structure": {"cell": {"a": 4.092, "b": 12.259, "c": 7.339}, "sites": [["Ti", "4i", 0, 0.3306, 0], ["Ta", "2a", 0, 0, 0], ["Ta", "2d", 0, 0, 0.5], ["Ta", "4j", 0, 0.3338, 0.5], ["Rh", "4l", 0, 0.5, 0.2354], ["Rh", "8n", 0, 0.1668, 0.2361]], "relaxed_in": "r²SCAN", "starting_structure": "a calculated one from the Alexandria database"}, "values": {"filled_shells": {"Ti 3d": {"electrons_per_atom": 2.8, "centre_eV": -2.5, "lower_mark_eV": -4.9, "upper_mark_eV": -0.2}, "Ta 5d": {"electrons_per_atom": 3.9, "centre_eV": -2.8, "lower_mark_eV": -5.2, "upper_mark_eV": -0.5}, "Rh 4d": {"electrons_per_atom": 8.2, "centre_eV": -3.37, "lower_mark_eV": -5.1, "upper_mark_eV": -1.5}}, "states_at_the_fermi_level_per_eV_per_atom": 0.79, "mean_states_per_eV_per_atom_in_ranges_from_the_fermi_level": {"−1.5 to 0 eV": 0.74, "−0.3 to 0 eV": 0.71, "0 to 0.3 eV": 0.83, "0 to 1.5 eV": 0.92}, "shares_at_the_fermi_level_percent": {"Ta 5d": 33, "Ti 3d": 33, "Rh 4d": 23, "the rest": 10}, "states_at_the_fermi_level_per_eV_per_atom_of_its_element": {"Ti 3d": 1.56, "Ta 5d": 0.79, "Rh 4d": 0.37}}, "ground_state": {"method": "r²SCAN", "program": "our DFT code", "energy_above_hull_meV_per_atom": 44, "magnetic_order": "ferromagnetic", "kind_of_order_is_decided_in_this_method": false}, "notes_on_the_results": {"notes": ["Within 1.5 eV of the Fermi level the density of states, per eV and atom and averaged over about 0.1 eV, is highest (1.25) at the upper end of that range. Within 1.5 eV of the Fermi level it is lowest (0.63) at −0.30 eV.", "The remaining notes are on the crystal's structure and ground state.", "The magnetic order is undecided, since the lowest states are too close to rank with confidence. DFT often gives a metal weak moments that the real one lacks, so this one's may not be real."]}, "run_times": {"this_property": ["Our DFT code, r²SCAN single point with density of states (12 atoms, 405 k-points, 2,601-point k-mesh for the density of states, spin-polarised): 3.7 min on 16 vCPUs (Intel Xeon)."]}}